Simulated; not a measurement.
{"formula": "C10H12Br4N2Pb", "space_group": "C2/m", "property": "surface energy and band edges", "of": {"face": "(0 1 0)", "termination": "half a plane of Br, with 4 H at 1.25 Å beneath it as cut"}, "method": {"name": "r²SCAN+rVV10 on a slab, with HSE06 for the band edges that are marked so", "program": "dft", "known_error": "In our tests on ten faces, ionisation energies were on average 0.4 eV off in HSE06 and 0.8 in r²SCAN, and up to 1.1 and 1.7 too low (MgO), and seven faces' affinities 0.3 and 0.4 eV off on average, and up to 0.9 and 1.2; the surface energy is untested."}, "notes": ["Layers, chains or molecules can stay where the learned potential left them, with forces under the limit, so the outer atoms' moves are unsure.", "The cut leaves half of one plane on each side, and a face that ends in a whole plane can have very different values.", "The slab is bare and stoichiometric. A learned potential (PET-OMat) chose its cut and starting positions, from which r²SCAN+rVV10 relaxed it, with its middle held. A reconstruction may have been missed."], "caution": "The crystal's structure or ground state is in some doubt; see the notes after the results.", "structure": {"cell": {"a": 9.33, "b": 27.819, "c": 6.011, "beta": 102.79}, "sites": [["N", "8j", 0.0896, 0.1531, 0.3546], ["H", "8j", 0.0021, 0.0443, 0.26], ["H", "8j", 0.0737, 0.316, 0.3543], ["H", "8j", 0.1644, 0.0457, 0.4781], ["H", "8j", 0.1564, 0.2395, 0.2111], ["H", "8j", 0.1566, 0.153, 0.2351], ["H", "8j", 0.164, 0.0729, 0.2112], ["Pb", "4g", 0, 0.4212, 0], ["C", "8j", 0.0428, 0.282, 0.4172], ["C", "8j", 0.0479, 0.1112, 0.4222], ["C", "8j", 0.0459, 0.1965, 0.4206], ["C", "8j", 0.0886, 0.2398, 0.3362], ["C", "8j", 0.098, 0.0662, 0.3362], ["Br", "4h", 0, 0.4145, 0.5], ["Br", "4i", 0.2668, 0, 0.9093], ["Br", "8j", 0.2346, 0.3444, 0.0455]], "relaxed_in": "r²SCAN+rVV10", "starting_structure": "a measured one from the Crystallography Open Database", "slab": {"atoms": 116, "thickness_A": 27.8, "surface_cell": {"a": 6.01, "b": 9.33, "gamma": 102.8}}}, "values": {"surface_energy_J_per_m2": 0.24, "ionisation_energy_eV": 6.34, "electron_affinity_eV": 5.6, "ionisation_energy_hse06_eV": 6.57, "electron_affinity_hse06_eV": 5.32, "gap_at_face_eV": 0.74, "tensile_surface_stress_averaged_over_directions_N_per_m": -0.1, "outer_atoms_move_out_from_slab_middle_A": {"Br": -0.29}}, "ground_state": {"method": "r²SCAN+rVV10", "program": "dft", "energy_above_hull_meV_per_atom": 160, "magnetic_order": "none"}, "notes_on_the_results": {"notes": ["The cut breaks 3.7 Pb–Br (3.05 Å) bonds per nm², besides 7.3 H–Br (2.78 to 2.86 Å) contacts, for the two new faces together.", "The values leave out spin–orbit coupling, which takes the crystal's gap from 0.74 to 0.68 eV, and can move both band edges.", "Another cut of this face gives 0.23 J/m².", "The remaining notes are on the crystal's structure and ground state.", "Spin–orbit coupling narrows the gap in r²SCAN+rVV10 little, if at all. In our tests on such compounds of Pb, Bi or Po, that gap was typically 20 to 30% narrower than HSE06's, which may itself be too wide."]}, "run_times": {"this_property": ["The learned potential PET-OMat, first guess at the structure, which DFT may not use (58 atoms): 17 s on 4 vCPUs (Intel Xeon).", "The learned potential PET-OMat, screening and relaxations of candidate slabs, 4 runs: from 3.8 min (at most 128 atoms, 1 face) to 17 min (at most 200 atoms, 6 faces) on 16 vCPUs, summing to 38 min.", "r²SCAN+rVV10 relaxation in a fixed cell, 8 runs (cell with vacuum): from 45 s (58 atoms, 12 k-points, 7 steps) to 13 min (290 atoms, 4 k-points, 19 steps) on 16 vCPUs, summing to 29 min.", "r²SCAN+rVV10 single point, 15 runs: from 10 s (58 atoms, 48 k-points) to 4.5 min (290 atoms, 6 k-points, cell with vacuum) on 16 vCPUs, summing to 14 min.", "r²SCAN+rVV10 single point with band energies, 6 runs: from 6 s (58 atoms, 20 k-points, bands at 1 k-point) to 4.5 min (290 atoms, 6 k-points, bands at 14 k-points, cell with vacuum) on 16 vCPUs, summing to 8.6 min.", "HSE06 single point with band energies (58 atoms, 15 k-points, bands at 4 k-points): 48 s on 32 vCPUs (Intel Xeon).", "HSE06 single point, 4 runs (cell with vacuum): from 66 s (58 atoms, 6 k-points) to 14 min (174 atoms, 4 k-points) on 16 vCPUs (Intel Xeon), summing to 21 min.", "Together these used 30 vCPU-hours.", "These runs were for 4 cuts of its faces together."]}}